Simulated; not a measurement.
{"formula": "Y6CoI10", "space_group": "P-1", "property": "band gap", "method": {"name": "HSE06, without phonons or spin–orbit coupling, but for the values that name the coupling", "program": "dft", "known_error": "In our tests on 44 magnetic insulators of 3d metals, HSE06 missed the measured gap, mostly an edge of absorption, by 0.7 eV on average, and was usually too wide."}, "notes": ["The least direct gap is taken within one spin.", "HSE06's band edges were sought on its k-mesh, at points where the ground state's bands lie at or near their edges, and where its own levels pointed to a narrower gap. So a place that symmetry doesn't fix is usually taken from those bands, and is only rough.", "HSE06 can hold up moments and open a false gap in a compound that is really a metal, as many with one d electron or a mixed valence are.", "That is with the moments along c, and is only an estimate, since a magnet's band edges may be other states in the two methods.", "Coordinates of k are in the reciprocal axes of the conventional cell.", "The remaining notes are on the crystal's structure and ground state.", "r²SCAN+rVV10 can choose the wrong magnetic order, or give one to a crystal that really has none."], "caution": "Some of these results are doubtful; see the notes after them.", "structure": {"cell": {"a": 7.581, "b": 9.44, "c": 9.558, "alpha": 107.65, "beta": 97.23, "gamma": 104.99}, "sites": [["Y", "2i", 0.0295, 0.7266, 0.9195], ["Y", "2i", 0.113, 0.0401, 0.7577], ["Y", "2i", 0.3517, 0.1257, 0.1661], ["Co", "1a", 0, 0, 0], ["I", "2i", 0.0872, 0.3741, 0.8164], ["I", "2i", 0.2112, 0.7325, 0.6447], ["I", "2i", 0.2699, 0.0918, 0.4679], ["I", "2i", 0.3591, 0.4607, 0.2772], ["I", "2i", 0.451, 0.8084, 0.0934]], "relaxed_in": "r²SCAN+rVV10", "starting_structure": "a calculated one from the Materials Project"}, "values": {"band_gap_eV": 0.68, "gap_type": "indirect", "valence_top_at": "zone-boundary point k = (0.5, −0.5, 0)", "conduction_bottom_at": "near k = (0.12, 0.23, 0.05)", "least_direct_gap_eV": 0.74, "least_direct_gap_at": "near k = (−0.24, 0.12, 0.01)", "band_gap_with_spin_orbit_eV": 0.68, "sizes_of_the_largest_moments_within_atomic_spheres_μB": {"Co": 1.36, "Y": 0.13}}, "ground_state": {"method": "r²SCAN+rVV10", "program": "dft", "energy_above_hull_meV_per_atom": 1, "band_gap_eV": 0.33, "band_gap_with_spin_orbit_eV": 0.33, "magnetic_order": "ferrimagnetic", "kind_of_order_is_decided_in_this_method": false}, "notes_on_the_results": {"notes": ["Both edges belong to the minority spin.", "The moments change markedly in HSE06: one on Co is 1.36 μB, against 0.50 μB in r²SCAN+rVV10.", "Spin–orbit coupling doesn't change the gap in r²SCAN+rVV10 on this structure, and so is taken not to change HSE06's.", "The coupling changes the ground state's gap, and its direct gaps on average, by so little that the bands are taken not to be inverted by it.", "The remaining notes are on the crystal's structure and ground state.", "The magnetic order is undecided, since the lowest states are too close to rank with confidence.", "The gap depends on the order: in r²SCAN+rVV10 and on the same k-points, another state, with opposed spins and no net moment, has a gap that is 0.10 eV wider."]}, "run_times": {"this_property": ["HSE06 single point with band energies (17 atoms, 12 k-points, bands at 11 k-points, spin-polarised): 1.8 min on 32 vCPUs (AMD EPYC).", "PBEsol+U single point, 4 runs (17 atoms, 8 k-points, spin-polarised): 27 to 44 s each on 4 vCPUs (AMD EPYC), summing to 2.3 min.", "PBEsol+U search for the lowest filling of the orbitals (17 atoms, 8 k-points, spin-polarised, light settings): 71 s on 4 vCPUs (AMD EPYC).", "HSE06 single point with band energies (17 atoms, 12 k-points, bands at 11 k-points, spin-polarised): 14 min on 32 vCPUs (AMD EPYC).", "Together these used 8.9 vCPU-hours."]}}